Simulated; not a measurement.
{"formula": "Hf5CrRu4", "space_group": "Pmma", "property": "Bader charges", "method": {"name": "r²SCAN, with Bader's analysis of the density", "program": "our DFT code", "known_error": "In our tests on over 100 crystals, our DFT code's and VASP's mean charges of an element differed by 0.01 e in the median, and by about 0.3 e at most, in perchlorates, where our DFT code's match a calculation with all the electrons."}, "notes": ["Sites are numbered by element in the order of the structure's list, and are given only where an element's atoms differ by 0.05 e or more.", "A Bader charge is not an oxidation state: in a salt it's usually smaller, and in an alloy it also counts how the atoms share the space.", "Our own script averages the atoms' charges, and gives any maximum of the density on a bond between two like atoms of a non-metal or metalloid to those atoms.", "Electrons between the atoms, as in an electride, count as an atom's unless the density has a maximum there.", "The values leave out spin–orbit coupling.", "The remaining notes are on the crystal's structure and ground state.", "r²SCAN puts the magnetic metals Cr, Fe and Co too low in energy beside many of their compounds, so one that has been made can seem unstable, most of all where that element is among its competing phases.", "r²SCAN can give a metal moments that are too large, or that the real one lacks, and can choose the wrong order."], "values": {"mean_charges_e": {"Hf": 1.45, "Cr": -0.79, "Ru": -1.61}, "charges_of_unlike_sites_e": {"Hf1": 1.58, "Hf2": 1.58, "Hf3": 1.25, "Ru1": -1.58, "Ru2": -1.65}, "mean_basin_volumes_Å3": {"Hf": 13.4, "Cr": 17.7, "Ru": 21.1}}, "structure": {"cell": {"a": 4.561, "b": 16.211, "c": 4.578}, "sites": [["Hf", "2e", 0.25, 0, 0.25], ["Hf", "4k", 0.25, 0.1997, 0.2496], ["Hf", "4k", 0.25, 0.3984, 0.2497], ["Cr", "2f", 0.25, 0.5, 0.7269], ["Ru", "4k", 0.25, 0.0996, 0.7498], ["Ru", "4k", 0.25, 0.2984, 0.7487]], "relaxed_in": "r²SCAN", "starting_structure": "a calculated one from the Alexandria database"}, "ground_state": {"method": "r²SCAN", "program": "our DFT code", "energy_above_hull_meV_per_atom": 28, "magnetic_order": "antiferromagnetic"}, "notes_on_the_results": {"notes": ["The remaining notes are on the crystal's structure and ground state.", "The crystal's relaxation began in space group P4/mmm with 10 atoms in the primitive cell, and didn't keep that symmetry.", "Against the structure on which the magnetic orders were first compared, the lowest one's relaxation shifts atoms by up to 0.11 Å."]}, "run_times": {"this_property": ["Our DFT code, r²SCAN single point with Bader charges (40 atoms, 128 k-points, spin-polarised): 7.5 min on 16 vCPUs (Intel Xeon)."]}}